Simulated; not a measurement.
{"material": "HfO2 with Te on 6.25% of the cation sites, stress-free", "series": ["HfO2 with 2 X on cation sites, in a cell of 32 formula units, stress-free: the element X changes", "Fluorite oxides with 2 Te on cation sites, in a cell of 32 formula units, stress-free: the host changes", "HfO2 with n Te on cation sites, in a cell of 32 formula units, stress-free: the number n changes"], "method": "Plane-wave PAW DFT in our DFT code, with static nuclei, in a neutral periodic cell of 32 formula units, Hf30Te2O64. Structures were searched with the learned potential PET-MAD, which also proposed the steps, and relaxed on r²SCAN+rVV10's forces at the k-point (¼, ¼, ¼). Values in r²SCAN, PBEsol and LDA are each relaxed again in that functional, on its own lattice, and HSE06's are single points on the r²SCAN+rVV10 structures. Energies, gaps and charges are taken on four k-points that include Γ, after a search for lower electronic states, which also tries spin in the main method, and in the others if the gap is narrow. A gap is between the last filled and the first empty level there, a defect's included. The smooth cutoff is centred at 570 eV, or 510 eV in HSE06. The cell's edges are free and its angles held, but for the monoclinic phase's own. The polar phase's long axis is a, its polar and spacer layers alternate along b, and its polar axis is c. Space groups are those of the pure oxides. Each phase was tested for a plateau by relaxing its atoms further, towards 0.001 eV/Å, and then its cell if they moved, and any fall of over 0.5 meV per formula unit was kept. The cations are in one fixed quasi-random arrangement. VASP 6.6.1 repeated the r²SCAN+rVV10 points at (¼, ¼, ¼) and 600 eV. Coordinations are Hoppe's effective ones, with their weighted bond lengths. The search for the tetragonal phase leans against forms in which Hf and Zr lose their eighth bond, and of two searches for a sevenfold phase, one that keeps it whole is preferred to one that half collapses. Two cells' levels are lined up by the mean electrostatic potential at their O atoms. There is no vibrational, surface or interface energy.", "known_errors": ["The checks against measurements give mean differences, for r²SCAN+rVV10 unless another method is named. Our marks were set beforehand. A value's is in brackets, and changes between compositions or stresses have to be within 50% of their size, with 80% going the right way.", "The polar phase's lattice constants, against measured ones of HfO2 with Ce, Y or Zr and of ZrO2: 0.6% off on 16 values (mark 1%). This met our marks.", "The HSE06 gap, against a film of Hf0.5Zr0.5O2: 6% too high on 1 value (mark 10%). This met our marks.", "The tetragonal phase's energy over the monoclinic's at 0 K, against the heats of that change in hot HfO2 and ZrO2: 28% too high on 2 values (mark 30%); the change is 98% off. This missed our marks.", "Whether the dopants with which one lab found a high remanent polarisation (Y, La, Sr, Ba, Nd, Sm and Er) favour polar over monoclinic HfO2, at 6.25%, more than those with a low one (Al, Ga, In, Mg, Co and Ni): 42 of 42 pairs go the right way. This met our marks. The order within either group wasn't tested.", "Which way HfO2's phases move with more Y, Sr, Ba, Mg or Ce, against experiment: 5 of 6 go the right way. This met our marks. The wrong one is Mg's.", "Other dopants weren't checked, nor the effects of vacancies or strain.", "VASP's r²SCAN+rVV10 differs by 6% on 23 energies (of 36 meV per formula unit on average).", "In undoped crystals, on 33 energies (of 47 meV per formula unit on average), the differences from the RPA are 6% for r²SCAN+rVV10, 33% for r²SCAN, 13% for PBEsol, 35% for LDA and 50% for HSE06.", "A doped cell's stress-free phases are searched twice, the second time harder. So a lower form may remain.", "Another quasi-random arrangement of the dopants changed 84 energies between phases by 24% on average, and 28 meV per formula unit at most."], "doubts": ["Some of these results are doubtful; see the notes after them."], "energy_over_the_polar_phase_meV_per_formula_unit": {"monoclinic (P2₁/c)": {"r²SCAN+rVV10": -44.7, "r²SCAN": -63.1, "PBEsol": -61.4, "LDA": -50.1, "HSE06": -74.1, "r²SCAN+rVV10 in VASP": -46.0, "methods_agree_on_the_sign": "yes"}, "antipolar orthorhombic (Pbca)": {"r²SCAN+rVV10": -7.2, "r²SCAN": -3.7, "PBEsol": -8.0, "LDA": -10.3, "HSE06": -1.3, "r²SCAN+rVV10 in VASP": -8.5, "methods_agree_on_the_sign": "too close to tell"}, "tetragonal (P4₂/nmc)": {"r²SCAN+rVV10": 79.6, "r²SCAN": 77.4, "PBEsol": 73.7, "LDA": 72.6, "HSE06": 73.1, "r²SCAN+rVV10 in VASP": 82.6, "methods_agree_on_the_sign": "yes"}, "non-polar orthorhombic (Pbcn)": {"r²SCAN+rVV10": 76.6, "r²SCAN": 32.4, "PBEsol": 66.8, "LDA": 124.5, "HSE06": 10.0, "r²SCAN+rVV10 in VASP": 84.6, "methods_agree_on_the_sign": "yes"}}, "lowest_of_these": {"r²SCAN+rVV10": "monoclinic", "r²SCAN": "monoclinic", "PBEsol": "monoclinic", "LDA": "monoclinic", "HSE06": "monoclinic", "r²SCAN+rVV10 in VASP": "monoclinic"}, "r²SCAN+rVV10_over_the_polar_phase_in_two_other_quasi_random_arrangements_searched_once_meV_per_formula_unit": [{"monoclinic": -42.0, "antipolar": -3.8, "tetragonal": 88.4, "Pbcn": 75.4}, {"monoclinic": -44.4, "antipolar": -8.5, "tetragonal": 78.8, "Pbcn": 76.8}], "changes": {"from": "HfO2, stress-free", "the monoclinic (P2₁/c) phase's energy over the polar phase's, in meV per formula unit": {"r²SCAN+rVV10": -0.5, "r²SCAN": -1.4, "PBEsol": -0.6, "LDA": -0.5, "HSE06": -4.8, "methods_agree_on_the_sign": "too close to tell"}, "the antipolar orthorhombic (Pbca) phase's energy over the polar phase's, in meV per formula unit": {"r²SCAN+rVV10": 12.6, "r²SCAN": 12.3, "PBEsol": 8.7, "LDA": 8.3, "HSE06": 12.1, "methods_agree_on_the_sign": "yes"}, "the tetragonal (P4₂/nmc) phase's energy over the polar phase's, in meV per formula unit": {"r²SCAN+rVV10": -1.7, "r²SCAN": -5.3, "PBEsol": -1.6, "LDA": 4.3, "HSE06": -4.1, "methods_agree_on_the_sign": "no"}, "the non-polar orthorhombic (Pbcn) phase's energy over the polar phase's, in meV per formula unit": {"r²SCAN+rVV10": 10.7, "r²SCAN": 12.0, "PBEsol": 4.2, "LDA": 1.5, "HSE06": 14.1, "methods_agree_on_the_sign": "too close to tell"}, "the polar phase's gap, in eV": {"r²SCAN+rVV10": -1.03, "r²SCAN": -0.99, "PBEsol": -0.87, "LDA": -0.91, "HSE06": -1.29, "methods_agree_on_the_sign": "yes"}, "the polar phase's last filled and first empty levels, in eV": {"HSE06": [1.19, -0.11]}}, "phases": {"polar orthorhombic (Pca2₁)": {"search": "PET-MAD relaxed 51 starts, of which 51 kept this phase, and r²SCAN+rVV10 refined 2.", "r²SCAN+rVV10": {"a_b_c_A": [5.256, 5.036, 5.055], "volume_per_cation_site_A3": 33.45, "by_element": {"Te": {"coordination": 4.6, "bond_A": 2.067, "bader_charge_e": 2.48}, "Hf": {"coordination": 6.8, "bond_A": 2.134, "bader_charge_e": 2.73}, "O": {"coordination": 3.4, "bond_A": 2.13, "bader_charge_e": -1.36}}, "mean_anion_shifts_from_fluorite_A": {"tetragonal_along_a": 0.355, "polar_along_c": 0.277, "antipolar_along_c": 0.297}, "rms_shift_from_the_pure_phase_A": 0.09}, "r²SCAN": {"a_b_c_A": [5.272, 5.049, 5.071]}, "PBEsol": {"a_b_c_A": [5.251, 5.036, 5.054]}, "LDA": {"a_b_c_A": [5.204, 4.996, 5.01]}, "gap_eV": {"r²SCAN+rVV10": 3.95, "r²SCAN": 3.99, "PBEsol": 3.51, "LDA": 3.46, "HSE06": 4.85}}, "monoclinic (P2₁/c)": {"search": "PET-MAD relaxed 51 starts, of which 51 kept this phase, and r²SCAN+rVV10 refined 2.", "r²SCAN+rVV10": {"a_b_c_A": [5.301, 5.117, 5.184], "angles_deg": [90.0, 90.0, 99.2], "volume_per_cation_site_A3": 34.7, "by_element": {"Te": {"coordination": 4.1, "bond_A": 2.029, "bader_charge_e": 2.49}, "Hf": {"coordination": 6.8, "bond_A": 2.129, "bader_charge_e": 2.73}, "O": {"coordination": 3.4, "bond_A": 2.127, "bader_charge_e": -1.35}}}, "r²SCAN": {"a_b_c_A": [5.328, 5.137, 5.186], "angles_deg": [90.0, 90.0, 99.3]}, "PBEsol": {"a_b_c_A": [5.303, 5.119, 5.181], "angles_deg": [90.0, 90.0, 99.5]}, "LDA": {"a_b_c_A": [5.25, 5.073, 5.145], "angles_deg": [90.0, 90.0, 99.5]}, "gap_eV": {"r²SCAN+rVV10": 3.78, "r²SCAN": 3.86, "PBEsol": 3.35, "LDA": 3.26, "HSE06": 4.7}, "last_filled_and_first_empty_levels'_shifts_from_the_polar_phase_eV": {"HSE06": [-0.1, -0.24]}}, "antipolar orthorhombic (Pbca)": {"search": "PET-MAD relaxed 51 starts, of which 51 kept this phase, and r²SCAN+rVV10 refined 2.", "r²SCAN+rVV10": {"a_b_c_A": [5.236, 5.011, 5.069], "volume_per_cation_site_A3": 33.25, "by_element": {"Te": {"coordination": 4.9, "bond_A": 2.095, "bader_charge_e": 2.48}, "Hf": {"coordination": 6.9, "bond_A": 2.137, "bader_charge_e": 2.73}, "O": {"coordination": 3.4, "bond_A": 2.133, "bader_charge_e": -1.36}}}, "r²SCAN": {"a_b_c_A": [5.246, 5.027, 5.084]}, "PBEsol": {"a_b_c_A": [5.233, 5.009, 5.067]}, "LDA": {"a_b_c_A": [5.191, 4.967, 5.022]}, "gap_eV": {"r²SCAN+rVV10": 3.73, "r²SCAN": 3.78, "PBEsol": 3.31, "LDA": 3.25, "HSE06": 4.62}, "last_filled_and_first_empty_levels'_shifts_from_the_polar_phase_eV": {"HSE06": [0.04, -0.19]}}, "tetragonal (P4₂/nmc)": {"search": "PET-MAD relaxed 67 starts, of which 65 kept this phase, and r²SCAN+rVV10 refined 9.", "r²SCAN+rVV10": {"a_b_c_A": [5.199, 5.08, 5.088], "volume_per_cation_site_A3": 33.59, "by_element": {"Te": {"coordination": 4.1, "bond_A": 2.032, "bader_charge_e": 2.48}, "Hf": {"coordination": 6.5, "bond_A": 2.13, "bader_charge_e": 2.73}, "O": {"coordination": 3.2, "bond_A": 2.128, "bader_charge_e": -1.36}}, "rms_shift_from_the_pure_phase_A": 0.29, "share_of_Hf_and_Zr_with_eight_bonds_of_those_that_vacancies_allow": 0.5}, "r²SCAN": {"a_b_c_A": [5.221, 5.092, 5.1]}, "PBEsol": {"a_b_c_A": [5.193, 5.078, 5.086]}, "LDA": {"a_b_c_A": [5.137, 5.037, 5.043]}, "gap_eV": {"r²SCAN+rVV10": 4.12, "r²SCAN": 4.14, "PBEsol": 3.68, "LDA": 3.65, "HSE06": 5.01}, "last_filled_and_first_empty_levels'_shifts_from_the_polar_phase_eV": {"HSE06": [-0.35, -0.19]}}, "non-polar orthorhombic (Pbcn)": {"search": "PET-MAD relaxed 51 starts, of which 51 kept this phase, and r²SCAN+rVV10 refined 2.", "r²SCAN+rVV10": {"a_b_c_A": [5.704, 4.933, 5.218], "volume_per_cation_site_A3": 36.71, "by_element": {"Te": {"coordination": 5.8, "bond_A": 2.14, "bader_charge_e": 2.5}, "Hf": {"coordination": 5.9, "bond_A": 2.083, "bader_charge_e": 2.74}, "O": {"coordination": 2.9, "bond_A": 2.086, "bader_charge_e": -1.36}}}, "r²SCAN": {"a_b_c_A": [5.736, 4.933, 5.239]}, "PBEsol": {"a_b_c_A": [5.717, 4.927, 5.218]}, "LDA": {"a_b_c_A": [5.645, 4.905, 5.164]}, "gap_eV": {"r²SCAN+rVV10": 3.81, "r²SCAN": 3.85, "PBEsol": 3.44, "LDA": 3.4, "HSE06": 4.64}, "last_filled_and_first_empty_levels'_shifts_from_the_polar_phase_eV": {"HSE06": [0.21, 0.01]}}}, "r²SCAN+rVV10_structure_of_the_polar_phase": {"cell_A": [[10.513, 0.0, 0.0], [0.0, 10.072, 0.0], [0.0, 0.0, 10.111]], "fractional_positions": {"Te": "0.0219 0.9924 0.0076; 0.2274 0.4916 0.2571", "Hf": "0.0166 0.0096 0.4990; 0.9800 0.2372 0.2485; 0.9834 0.2425 0.7527; 0.0161 0.5164 0.9968; 0.0108 0.5099 0.5030; 0.9798 0.7362 0.2494; 0.9855 0.7421 0.7467; 0.2382 0.0130 0.2510; 0.2351 0.0138 0.7485; 0.2653 0.2419 0.9951; 0.2698 0.2377 0.5013; 0.2344 0.5103 0.7493; 0.2690 0.7374 0.0034; 0.2668 0.7424 0.4981; 0.5157 0.0098 0.9985; 0.5183 0.0087 0.5007; 0.4876 0.2412 0.2507; 0.4844 0.2438 0.7508; 0.5171 0.5118 0.9972; 0.5166 0.5108 0.4998; 0.4849 0.7427 0.2505; 0.4816 0.7439 0.7488; 0.7327 0.0096 0.2479; 0.7333 0.0123 0.7491; 0.7650 0.2440 0.9992; 0.7682 0.2431 0.4998; 0.7325 0.5083 0.2499; 0.7331 0.5105 0.7489; 0.7630 0.7407 0.0005; 0.7658 0.7444 0.5003", "O": "0.1346 0.1464 0.1244; 0.1177 0.1461 0.3729; 0.1350 0.1423 0.6195; 0.1323 0.1638 0.8628; 0.0635 0.4130 0.1847; 0.1841 0.4093 0.4287; 0.0674 0.4116 0.6793; 0.1870 0.4193 0.9387; 0.1168 0.6647 0.1142; 0.1116 0.6431 0.3767; 0.1330 0.6458 0.6225; 0.1189 0.6462 0.8685; 0.0626 0.9155 0.1822; 0.1829 0.9104 0.4278; 0.0661 0.9134 0.6848; 0.1866 0.9143 0.9362; 0.3845 0.1071 0.1242; 0.3691 0.1045 0.3761; 0.3844 0.1069 0.6249; 0.3691 0.1052 0.8743; 0.3104 0.3273 0.1930; 0.4344 0.3399 0.4323; 0.3157 0.3400 0.6800; 0.4327 0.3416 0.9320; 0.3959 0.6206 0.1151; 0.3726 0.6076 0.3784; 0.3822 0.6063 0.6252; 0.3678 0.6058 0.8722; 0.3145 0.8425 0.1823; 0.4335 0.8427 0.4312; 0.3149 0.8419 0.6784; 0.4318 0.8434 0.9262; 0.6315 0.1469 0.1245; 0.6180 0.1451 0.3748; 0.6341 0.1485 0.6249; 0.6122 0.1456 0.8755; 0.5626 0.4120 0.1799; 0.6826 0.4106 0.4304; 0.5654 0.4133 0.6826; 0.6843 0.4130 0.9285; 0.6364 0.6443 0.1255; 0.6182 0.6470 0.3750; 0.6331 0.6466 0.6246; 0.6164 0.6487 0.8744; 0.5667 0.9111 0.1793; 0.6844 0.9124 0.4311; 0.5658 0.9124 0.6800; 0.6873 0.9132 0.9316; 0.8752 0.1062 0.1268; 0.8679 0.1052 0.3743; 0.8850 0.1076 0.6223; 0.8535 0.1232 0.8640; 0.8157 0.3400 0.1823; 0.9349 0.3406 0.4280; 0.8186 0.3467 0.6747; 0.9357 0.3437 0.9327; 0.8790 0.6013 0.1255; 0.8645 0.6060 0.3752; 0.8830 0.6088 0.6241; 0.8666 0.6074 0.8731; 0.8163 0.8395 0.1810; 0.9338 0.8398 0.4323; 0.8170 0.8419 0.6832; 0.9393 0.8278 0.9395"}}, "notes_on_the_results": {"doubts": ["The cell that is listed as tetragonal is so only on average. It has distorted with the cell's own period, and only 50% of the Hf and Zr that could have eight bonds keep them. An undistorted tetragonal phase would lie higher."]}, "run_times": ["one phase's search with PET-MAD, and its r²SCAN+rVV10 relaxations in our DFT code, 20 runs (96 atoms): 171 to 1,259 s each on 8 vCPUs (AMD EPYC, Intel Xeon).", "tighter r²SCAN+rVV10 relaxations of the phases in our DFT code, 15 runs (96 atoms): 78 to 381 s each on 8 vCPUs (AMD EPYC, Intel Xeon).", "r²SCAN+rVV10 single points in our DFT code, with a search for lower electronic states and Bader charges (96 atoms): 1,241 s on 16 vCPUs (AMD EPYC).", "the phases, bands and saddle relaxed again in r²SCAN, in our DFT code, with steps from PET-MAD (96 atoms): 2,602 s on 8 vCPUs (AMD EPYC).", "tighter r²SCAN relaxations of the phases in our DFT code (96 atoms): 279 s on 8 vCPUs (AMD EPYC).", "r²SCAN single points in our DFT code, with a search for lower electronic states (96 atoms): 580 s on 16 vCPUs (AMD EPYC).", "the phases, bands and saddle relaxed again in PBEsol, in our DFT code, with steps from PET-MAD (96 atoms): 1,884 s on 8 vCPUs (AMD EPYC).", "tighter PBEsol relaxations of the phases in our DFT code (96 atoms): 237 s on 8 vCPUs (AMD EPYC).", "PBEsol single points in our DFT code, with a search for lower electronic states (96 atoms): 132 s on 16 vCPUs (AMD EPYC).", "the phases, bands and saddle relaxed again in LDA, in our DFT code, with steps from PET-MAD (96 atoms): 2,912 s on 8 vCPUs (AMD EPYC).", "tighter LDA relaxations of the phases in our DFT code (96 atoms): 908 s on 8 vCPUs (Intel Xeon).", "LDA single points in our DFT code, with a search for lower electronic states (96 atoms): 144 s on 16 vCPUs (AMD EPYC).", "HSE06 single points in our DFT code, with a search for lower electronic states (96 atoms): 73 s on one H200.", "r²SCAN+rVV10 single points in our DFT code, with a search for lower electronic states, 2 runs (96 atoms): 244 to 1,814 s each on 16 vCPUs (AMD EPYC, Intel Xeon).", "HSE06 single points in our DFT code, with a search for lower electronic states (96 atoms): 98 s on one H100."]}